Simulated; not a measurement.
{"fragment": "CH3Br", "formula": "CH3Br", "face": "Al₃Ti(110)", "about": "Part of a network of reactions for the thermal atomic layer deposition of Al3Ti on itself. The slab was cut from the crystal at rev-vdW-DF2's lattice (a = 3.833, c = 8.610 Å), and is 8.1 Å thick, with its lowest 57% of atoms held and Al outermost. In rev-vdW-DF2 it had the lowest surface energy of 23 endings of 9 low-index faces that aren't polar, each in its smallest cell, at chemical potentials midway between those of the film's equilibria with its two neighbouring solids. In rev-vdW-DF2's tests of this slab with Cl, CO and an adatom, a finer k-mesh than the energies' moved an energy of adsorption by up to 0.03 eV (1.9%), a wider cell (where the site was the same) by 0.007 eV (0.5%), and more held layers by 0.07 eV (4.5%), where the percentages are of those energies' mean size.", "method": "Plane-wave PAW DFT. rev-vdW-DF2 made the structures and vibrations, from starts that learned potentials proposed, and r²SCAN+rVV10, optB88-vdW and RPBE are single points on those structures. optB88-vdW is close kin to rev-vdW-DF2, so their agreement shows little, and RPBE has no dispersion, so it binds large fragments too weakly. A star marks what is adsorbed. Each fragment is alone in its cell on a clean face, where a film that grows is crowded and rough. Energies are electronic, with no zero-point energy unless they say so. The slab is Al66Ti18, with its lowest 48 atoms held, in a cell of 1.40 nm² by 25 Å, with a dipole correction. Its k-mesh is 2×2 shifted for structures and 3×3 shifted for energies, which are extrapolated from a Gaussian smearing of 0.2 eV. Each energy had a search for lower electronic states. rev-vdW-DF2's also tested for a magnet, and the other methods have spin only where it found one. Free molecules and solids were relaxed in rev-vdW-DF2 too, in cells and meshes of their own, and each method has one cutoff for them and the slab. Atoms count as bonded within 1.22 times the sum of their covalent radii plus 0.1 Å, and hollows of different stacking aren't told apart. Wavenumbers are with the slab held still, so by the reduced mass the stretch of a bond to one of its atoms is too low, by up to about half where that atom is much the lighter.", "search": "The learned potential PET-MAD relaxed 40 starts, which were made by docking it at random sites. It then tried 16 changes to the lowest. Another learned potential relaxed 96 more starts. DFT relaxed 5 of the proposed structures.", "known_errors": ["Against 9 binding energies of H, O and small molecules on Ru, Rh and Ir, derived from measurements, the mean absolute error was 0.33 eV (29% of the mean size) in rev-vdW-DF2, 0.49 (43%) in r²SCAN+rVV10, 0.33 (29%) in optB88-vdW and 0.29 (25%) in RPBE. In rev-vdW-DF2, all of them were too strong. RPBE's error is mostly that of NH₃ and two alkanes, which it binds too weakly or not at all. In rev-vdW-DF2, 7 differences between them of over 0.2 eV (0.61 on average) were 25% off, and 100% had the right sign. So rev-vdW-DF2 missed our pass mark (0.2 eV and 25%, with differences under 50% off and 85% right in sign). Trends between faces are barely tested. No measured case had a halogen, a precursor or a large ligand, or was on Mo or a compound.", "A random 75 early fragments were searched again, about three times as hard and from another seed. In rev-vdW-DF2 that found a state over 0.1 eV lower (3% of a mean formation energy) in 6 of them, by at most 0.8 eV. The larger ones among them had had about 50 to 65 starts on PET-MAD, where later ones have 112."], "adsorption_energy_eV": {"reaction": "CH3Br(g) → CH3Br*", "rev-vdW-DF2": -0.37, "r²SCAN+rVV10": -0.38, "optB88-vdW": -0.4, "RPBE": 0.02, "range": "0.42 eV, 144% of their mean size (0.03 eV without RPBE)", "signs": "too near zero to tell"}, "formation_energy_eV": {"reaction": "CH4(g) + HBr(g) → CH3Br* + H2(g)", "rev-vdW-DF2": 0.39, "r²SCAN+rVV10": 0.47, "optB88-vdW": 0.33, "RPBE": 0.86, "range": "0.53 eV, 103% of their mean size (0.14 eV without RPBE)", "signs": "agree"}, "desorption": {"about": "Whole, by detailed balance with an ideal gas, assuming that every collision sticks with no barrier, on 15 sites a nm². It may react sooner. The adsorbate's atoms vibrate harmonically on a rigid slab, with imaginary modes and those under 50 cm⁻¹ raised to that, which understates the entropy of what is loosely bound.", "°C": [200, 300, 400], "rev-vdW-DF2_zero_point_change_on_adsorbing_eV": 0.02, "free_energy_of_adsorption_at_10_Pa_eV": {"rev-vdW-DF2": [0.69, 0.9, 1.1], "r²SCAN+rVV10": [0.68, 0.89, 1.09], "optB88-vdW": [0.65, 0.86, 1.06]}, "log10_rate_constant_per_s": {"rev-vdW-DF2": [11.3, 11.7, 12.1], "r²SCAN+rVV10": [11.2, 11.7, 12.0], "optB88-vdW": [10.9, 11.4, 11.8], "range": [0.4, 0.3, 0.3]}, "unbound_at_this_structure_or_too_weakly_bound_for_a_rate_in": ["RPBE"]}, "in_rev-vdW-DF2": {"bonded": "Br to 1 Al", "bonds_to_the_slab_Å": {"Br5–Al(s)": [2.88]}, "own_bonds_Å": {"C1–H2": 1.1, "C1–H3": 1.09, "C1–H4": 1.09, "C1–Br5": 1.97}, "bader_charge_e": -0.05, "bader_charges_e": {"C1": -0.03, "H2": 0.06, "H3": 0.06, "H4": 0.06, "Br5": -0.21}, "work_function_eV": {"clean": 4.3, "with_it": 3.89}, "largest_move_of_a_slab_atom_Å": 0.04, "wavenumbers_cm-1": "19 35 36 54 71 109 548 924 937 1268 1408 1411 2962 3075 3108", "structure_Å": "C1 0.00 0.00 3.33; H2 0.29 -0.45 2.38; H3 0.84 0.49 3.84; H4 -0.51 -0.72 3.98; Br5 -1.31 1.41 2.90; Al(s) -1.18 1.57 0.03"}, "run_times": ["a search for a fragment's poses with the learned potential PET-MAD (89 atoms): 159 s on 16 vCPUs (AMD EPYC).", "relaxations with a learned potential, and not DFT (89 atoms): 13 s on one shared H100.", "rev-vdW-DF2 relaxation of a slab, 6 runs (84 to 89 atoms): 22 to 208 s each on 16 vCPUs (AMD EPYC, Intel Xeon).", "rev-vdW-DF2 single point on a slab, with a search for lower electronic states, 3 runs (84 to 89 atoms): 16 to 469 s each on 16 vCPUs (AMD EPYC, Intel Xeon).", "r²SCAN+rVV10 single point on a slab, with a search for lower electronic states, 2 runs (84 to 89 atoms): 87 to 142 s each on 16 vCPUs (AMD EPYC).", "optB88-vdW single point on a slab, with a search for lower electronic states, 2 runs (84 to 89 atoms): 23 to 42 s each on 16 vCPUs (AMD EPYC).", "RPBE single point on a slab, with a search for lower electronic states, 2 runs (84 to 89 atoms): 21 to 99 s each on 16 vCPUs (AMD EPYC, Intel Xeon).", "rev-vdW-DF2 force constants of an adsorbate by finite differences in the DFT code (89 atoms): 359 s on 16 vCPUs (AMD EPYC)."]}